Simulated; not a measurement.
{"formula": "WRu3", "space_group": "I4/mmm", "property": "plasma frequency and Fermi velocity", "method": {"name": "r²SCAN", "program": "The DFT code and BoltzTraP2 26.3.1", "known_error": "In our tests on 28 metals, its plasma frequencies missed the measured ones by 13% in the median and were mostly too high, most of all in the magnets Fe and FeSn, at 1.7 and 2.6 times the measured."}, "notes": ["BoltzTraP2 interpolated the bands from 851 irreducible k-points. The sums over the Fermi surface are at 300 K, without spin–orbit coupling. The plasma frequency is Drude's, unscreened. All electrons are taken to have one mean free path λ, which isn't calculated. Correlations that make electrons heavier are left out."], "caution": "The crystal's structure or ground state is in some doubt; see the notes after the results.", "structure": {"cell": {"a": 3.829, "c": 7.698}, "sites": [["W", "2a", 0, 0, 0], ["Ru", "2b", 0, 0, 0.5], ["Ru", "4d", 0, 0.5, 0.25]], "relaxed_in": "r²SCAN", "starting_structure": "a calculated one from the Open Quantum Materials Database"}, "values": {"plasma_frequency_eV": 6.85, "rms_fermi_velocity_1e5_m_per_s": 5.57, "resistivity_times_mean_free_path_1e-16_ohm_m2": 6.34, "lowest_plasma_frequency_eV": 6.74, "highest_plasma_frequency_eV": 7.07, "resistivity_times_mean_free_path_along_best_axis_1e-16_ohm_m2": 6.32, "resistivity_times_mean_free_path_along_worst_axis_1e-16_ohm_m2": 6.38}, "ground_state": {"method": "r²SCAN", "program": "dft", "energy_above_hull_meV_per_atom": 80, "magnetic_order": "none"}, "notes_on_the_results": {"notes": ["The plasma frequency is 6.74 eV in the ab plane and 7.07 along c, with a root mean square of 6.85. On their own k-mesh, these sums have 0.82 states per eV and atom at the Fermi level.", "The resistivity times λ is 6.32 × 10⁻¹⁶ Ω m² in the ab plane and 6.38 along c, with a harmonic mean of 6.34.", "The remaining notes are on the crystal's structure and ground state.", "The crystal lies 80 meV per atom above another structure of this formula, one from the Materials Project in space group P6_3/mmc."]}, "run_times": {"this_property": ["r²SCAN single point with band energies, 5 runs (4 atoms, 800 k-points): from 7 s (bands at 163 k-points) to 18 s (bands at 851 k-points) on 4 vCPUs (AMD EPYC), summing to 62 s.", "BoltzTraP2, band interpolation and Boltzmann transport, 3 runs (4 atoms, 6 bands): from 13 s (163 irreducible k-points) to 20 s (851 irreducible k-points) on 4 vCPUs (AMD EPYC), summing to 49 s.", "Together these used 7.4 vCPU-minutes."]}}